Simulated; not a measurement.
{"formula": "YbReN3", "space_group": "C2/c", "property": "Bader charges", "method": {"name": "r²SCAN, with Bader's analysis of the density", "program": "our DFT code", "known_error": "In our tests on over 100 crystals, our DFT code's and VASP's mean charges of an element differed by 0.01 e in the median, and by about 0.3 e at most, in perchlorates, where our DFT code's match a calculation with all the electrons."}, "notes": ["Sites are numbered by element in the order of the structure's list, and are given only where an element's atoms differ by 0.05 e or more.", "A Bader charge is not an oxidation state: in a salt it's usually smaller, and in an alloy it also counts how the atoms share the space.", "Our own script averages the atoms' charges, and gives any maximum of the density on a bond between two like atoms of a non-metal or metalloid to those atoms.", "The values leave out spin–orbit coupling.", "The remaining notes are on the crystal's structure and ground state.", "r²SCAN binds trivalent Yb too weakly, by about 0.6 eV for each Yb atom beyond its usual error, and divalent YbCl₂ by 0.4, in our tests against measurement.", "r²SCAN puts ytterbium's filled 4f states too high, so the real gap may be much wider than r²SCAN's.", "With spin–orbit coupling a gap in r²SCAN is usually too narrow, so it needn't be nearer the real one than the gap without."], "caution": "The crystal's structure or ground state is in some doubt; see the notes after the results.", "structure": {"cell": {"a": 10.845, "b": 9.504, "c": 6.186, "beta": 111.44}, "sites": [["Yb", "4e", 0, 0.0875, 0.25], ["Yb", "4e", 0, 0.7006, 0.25], ["Re", "8f", 0.2089, 0.4095, 0.2322], ["N", "8f", 0.1148, 0.1112, 0.6574], ["N", "8f", 0.1308, 0.2455, 0.1597], ["N", "8f", 0.1468, 0.5006, 0.9448]], "relaxed_in": "r²SCAN", "starting_structure": "a guess, made by putting other elements into another crystal's structure, and relaxing or resizing it with learned potentials"}, "values": {"mean_charges_e": {"Yb": 1.78, "Re": 2.25, "N": -1.35}, "charges_of_unlike_sites_e": {"N1": -1.42, "N2": -1.25, "N3": -1.36}, "mean_basin_volumes_Å3": {"Yb": 14.1, "Re": 13.1, "N": 15.7}}, "ground_state": {"method": "r²SCAN", "program": "our DFT code", "energy_above_hull_meV_per_atom": 0, "magnetic_order": "none"}, "notes_on_the_results": {"notes": ["The remaining notes are on the crystal's structure and ground state.", "Learned potentials relaxed some other structures of this formula and put them higher, and DFT didn't calculate them, so one may still be lower.", "Spin–orbit coupling takes the ground state's density of states at the Fermi level from 0.00 to 1.02 per eV per atom."]}, "run_times": {"this_property": ["Our DFT code, r²SCAN single point with Bader charges (20 atoms, 120 k-points): 28 s on 16 vCPUs (Intel Xeon)."]}}